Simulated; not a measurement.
{"formula": "Sr2CuAuAl4", "space_group": "Amm2", "property": "plasma frequency and Fermi velocity", "method": {"name": "r²SCAN", "program": "The DFT code and BoltzTraP2 26.3.1", "known_error": "In our tests on 28 metals, its plasma frequencies missed the measured ones by 13% in the median and were mostly too high, most of all in the magnets Fe and FeSn, at 1.7 and 2.6 times the measured."}, "notes": ["BoltzTraP2 interpolated the bands from 1326 irreducible k-points. The sums over the Fermi surface are at 300 K, without spin–orbit coupling. The plasma frequency is Drude's, unscreened. All electrons are taken to have one mean free path λ, which isn't calculated. Correlations that make electrons heavier are left out."], "structure": {"cell": {"a": 7.338, "b": 4.196, "c": 11.653}, "sites": [["Sr", "2a", 0, 0, 0], ["Sr", "2b", 0.5, 0, 0.0956], ["Cu", "2a", 0, 0, 0.2737], ["Au", "2b", 0.5, 0, 0.8209], ["Al", "4c", 0.1808, 0, 0.7228], ["Al", "4c", 0.3031, 0, 0.3693]], "relaxed_in": "r²SCAN", "starting_structure": "a calculated one from the Open Quantum Materials Database"}, "values": {"plasma_frequency_eV": 4.34, "rms_fermi_velocity_1e5_m_per_s": 6.41, "resistivity_times_mean_free_path_1e-16_ohm_m2": 18.0, "lowest_plasma_frequency_eV": 3.77, "highest_plasma_frequency_eV": 4.62, "resistivity_times_mean_free_path_along_best_axis_1e-16_ohm_m2": 16.9, "resistivity_times_mean_free_path_along_worst_axis_1e-16_ohm_m2": 20.8}, "ground_state": {"method": "r²SCAN", "program": "dft", "energy_above_hull_meV_per_atom": 16, "magnetic_order": "none"}, "notes_on_the_results": {"notes": ["The plasma frequency is 4.62 eV along b, 4.57 along a and 3.77 along c, with a root mean square of 4.34. On their own k-mesh, these sums have 0.39 states per eV and atom at the Fermi level.", "The resistivity times λ is 16.9 × 10⁻¹⁶ Ω m² along b, 16.9 along a and 20.8 along c, with a harmonic mean of 18.0."]}, "run_times": {"this_property": ["r²SCAN single point with band energies (8 atoms, 240 k-points, bands at 83 k-points): 26 s on 4 vCPUs (AMD EPYC).", "r²SCAN single point with band energies, 6 runs (8 atoms, 240 k-points): from 13 s (bands at 204 k-points) to 25 s (bands at 1,326 k-points) on 16 vCPUs (AMD EPYC), summing to 1.7 min.", "BoltzTraP2, band interpolation and Boltzmann transport, 4 runs (8 atoms, 5 bands): from 6 s (83 irreducible k-points) to 14 s (1,326 irreducible k-points) on 4 vCPUs (Intel Xeon), summing to 35 s.", "Together these used 32 vCPU-minutes."]}}